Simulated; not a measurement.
{"material": "amorphous As₃₁Se₆₉", "nominal_atomic_percent": {"As": 31.0, "Se": 69.0}, "how_its_cells_were_made": "A learned potential (a NEP) cooled 6 melts of about 100 atoms (starting temperature 1200 K) at 0.7 K/ps, under 0.3 GPa, and another, PET-MAD, annealed them. VASP, in r²SCAN+rVV10 without spin, then relaxed each glass's atoms and volume at 0 K. The melts were cooled under a load, which was chosen to bring six trial glasses near their measured densities. So fast a quench leaves more disorder than a real glass has, and the composition may really crystallise or unmix.", "cell": "Number 4 of 6. One cell's values scatter about the glass's.", "atoms_in_the_cell": {"As": 32, "Se": 71}, "structure": {"method": "A learned potential's quench, last relaxed in r²SCAN+rVV10 by our DFT code.", "cubic_cell_side_angstrom": 14.48, "positions_angstrom": {"As": [[2.29, 4.82, 2.97], [8.64, 6.92, 6.32], [12.17, 4.54, 14.14], [6.42, 0.29, 6.24], [14.35, 4.17, 5.5], [12.25, 6.98, 11.23], [2.35, 3.73, 14.22], [10.75, 8.17, 8.64], [11.34, 13.54, 10.49], [7.71, 8.2, 1.89], [7.48, 10.88, 12.12], [12.38, 11.75, 3.39], [5.3, 7.18, 3.9], [3.39, 0.48, 11.27], [14.25, 1.27, 1.07], [1.04, 7.85, 5.6], [7.64, 13.51, 0.22], [6.26, 5.79, 14.27], [6.59, 3.9, 5.23], [12.98, 1.73, 12.17], [9.1, 11.34, 2.67], [0.01, 0.02, 11.04], [0.57, 4.92, 9.9], [6.69, 10.5, 4.65], [3.84, 10.84, 8.09], [0.05, 10.56, 7.93], [11.91, 11.25, 13.22], [5.26, 7.66, 11.25], [10.05, 10.6, 5.94], [0.31, 9.51, 12.9], [6.75, 14.42, 10.69], [8.4, 0.27, 3.27]], "Se": [[3.96, 12.41, 0.75], [8.51, 1.24, 5.47], [3.87, 3.55, 1.62], [6.64, 1.87, 12.31], [10.51, 1.31, 2.71], [11.1, 10.58, 8.08], [1.52, 1.44, 13.93], [2.56, 12.91, 8.12], [7.22, 11.33, 1.16], [0.64, 4.7, 1.16], [7.88, 11.59, 6.44], [4.43, 2.59, 12.02], [1.64, 2.99, 4.38], [9.85, 8.99, 2.56], [4.71, 11.91, 4.87], [8.37, 7.95, 8.5], [14.19, 2.32, 7.04], [11.78, 6.18, 1.43], [4.94, 7.82, 0.08], [6.83, 1.75, 2.13], [3.63, 10.68, 13.7], [10.17, 4.85, 12.72], [13.68, 9.31, 6.03], [13.67, 6.07, 13.01], [0.75, 13.78, 2.03], [9.33, 9.54, 11.4], [2.0, 5.13, 7.98], [1.77, 11.37, 12.43], [7.82, 4.78, 7.11], [6.81, 11.27, 9.84], [10.41, 9.36, 13.46], [5.32, 2.4, 6.63], [2.06, 9.25, 8.46], [12.63, 0.23, 14.04], [4.5, 10.98, 10.4], [11.08, 12.65, 5.21], [11.08, 6.89, 6.65], [2.9, 6.91, 13.9], [2.69, 9.26, 4.57], [7.4, 6.19, 3.22], [5.37, 14.03, 4.13], [8.24, 3.42, 1.27], [14.26, 7.06, 3.63], [11.04, 5.03, 3.35], [5.3, 13.93, 14.03], [1.62, 1.52, 10.03], [4.11, 4.88, 8.96], [9.98, 1.99, 0.53], [13.24, 13.99, 9.07], [4.83, 0.39, 9.35], [8.32, 7.08, 14.34], [9.56, 13.34, 8.8], [1.42, 10.12, 2.78], [13.26, 10.46, 11.31], [1.05, 8.02, 1.84], [10.86, 1.32, 11.17], [13.28, 3.51, 8.85], [2.87, 7.45, 11.57], [8.77, 12.87, 12.65], [5.04, 7.03, 8.92], [4.54, 5.31, 5.2], [13.96, 7.06, 9.54], [1.04, 12.22, 6.5], [12.59, 3.4, 3.97], [13.43, 10.24, 0.31], [10.92, 12.33, 1.45], [6.17, 5.51, 11.88], [11.16, 4.9, 10.6], [13.72, 13.7, 3.81], [5.82, 8.58, 5.85], [8.32, 0.84, 9.08]]}}, "density": {"method": "The volume that VASP's r²SCAN+rVV10 gave after the learned potential's quench.", "known_error": "It was about 4% under the measured density in 32 chalcogenide glasses and films.", "g_per_cm3": 4.38}, "thermal_conductivity": {"method": "Calculated by the harmonic theory of Allen and Feldman, in r²SCAN+rVV10 without spin, by our plane-wave PAW DFT code. That relaxed the cell's atoms again at its volume, to 0.003 eV/Å, and found its force constants by perturbation theory, at 300 eV and Γ. They were interpolated to 4×4×4 wavevectors, with the long-ranged forces of the Born charges. A mode's diffusivity sums its couplings to the others by the heat flux, and we gave that sum's delta function a Gaussian's standard deviation of 0.37 meV, which is four spacings of the lower half of the modes. The modes have Bose–Einstein statistics, and the structure is frozen at every temperature. Anharmonicity, the long free paths of sound waves, any electrons' heat and a film's interfaces are left out.", "known_error": "It usually reads low, and it failed its check on changes. For about 35 chalcogenide glasses and films at room temperature, it gave a median of about 0.75 of the measured value, and 0.6 to 1.15 for eight in ten. Most bulk selenides read about 0.7, as did Ge₂Sb₂Te₅, the best-measured film, while one laboratory's films and two Te-rich glasses mostly read high. It followed the changes among bulk Ge–Ga–Se glasses, but among like tellurides it did worse than assuming none. Other temperatures are unchecked, and many such glasses soften or crystallise below 600 K.", "at_300_k_w_per_m_k": 0.144, "along_x_y_and_z_at_300_k_w_per_m_k": [0.164, 0.126, 0.143], "by_temperature_w_per_m_k": {"100 K": 0.13, "150 K": 0.138, "200 K": 0.141, "250 K": 0.143, "300 K": 0.144, "400 K": 0.145, "500 K": 0.146, "600 K": 0.146}}, "dielectric_response": {"method": "Perturbation theory in r²SCAN+rVV10 by our DFT code, on one shifted k-point, with the ions' part from the harmonic modes at Γ. One soft mode can dominate that part in a cell.", "known_error": "These weren't checked against measurements, and defect levels in a quenched cell's gap can inflate them. In 99 chalcogenide cells the electronic constant was a median 6% above that of a method in VASP, and the static one 9%.", "electronic_dielectric_constant": 7.81, "static_dielectric_constant": 9.92, "mean_born_charges_e": {"As": 1.68, "Se": -0.76}}, "run_times": ["r²SCAN+rVV10 relaxation, perturbation theory with a field and Allen–Feldman sums in our DFT code (103 atoms): 1,372 s on 16 vCPUs (AMD EPYC)."]}